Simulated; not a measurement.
{"formula": "EuPdPt", "space_group": "Imma", "property": "optical response and colour of a metal", "method": {"name": "r²SCAN", "program": "dft", "known_error": "In our tests on 21 metals, its reflectance near 633 nm missed the measured one by 4 percentage points in the median, but by 19 to 28 in copper, TiN and AuAl₂, and in an earlier test by 38 in VN."}, "notes": ["The spectrum is that of independent particles, without local fields or spin–orbit coupling. The free electrons' damping isn't calculated, but taken as 0.1 eV. The transitions between bands are smeared by 0.1 eV, and their lifetimes, which would smooth peaks and dips, are left out.", "A reflectance is a flat surface's at normal incidence, and the colour is that of its mirror reflection in daylight. They and ε are means over polarisations. The film is free-standing and has that mean ε, and the sunlight is AM1.5G. The sphere is far smaller than the wavelength, and a value for a range is a mean over photon energy.", "These are the figures of the magnetic order that is given, and can change much with that order. The plasma energy and colour can be far off if the moments are false. r²SCAN misplaces the f levels of Eu, so the transitions from or to them are unreliable.", "The lowest plasmon is taken as the first energy at which ε₁ rises through zero with an ε₂ under 2, or under 5 if that zero is sharp. The strongest peak of energy loss can lie far higher. Over 8 eV ε₁ often grazes zero, so the plasmon can be many eV wide, and another zero could have counted. Its energy hasn't been tested against measurement.", "The remaining notes are on the crystal's structure and ground state.", "r²SCAN puts Eu's filled 4f levels too high, which narrows the gap of a compound of divalent Eu or closes it, and its volume can be 5% too small.", "r²SCAN can choose the wrong magnetic order in a metal."], "caution": "The crystal's structure or ground state is in some doubt; see the notes after the results.", "values": {"unscreened_plasma_energy_of_free_electrons_eV": 3.32, "least_unscreened_plasma_energy_over_polarisations_eV": 2.87, "polarisation_of_plasmon_and_onset": "along b", "lowest_plasmon_eV": 23.92, "interband_onset_eV": null, "reflectance_percent": {"450 nm": 54, "550 nm": 59, "633 nm": 58, "650 nm": 58}, "permittivity_at_633_nm": {"ε1": -0.56, "ε2": 25}, "interband_ε2": {"0.5 eV": 52, "0.75 eV": 39, "1 eV": 30, "1.25 eV": 23, "1.5 eV": 26, "2 eV": 25, "3 eV": 11, "5 eV": 6.0}, "plasmonic_quality_−ε1/ε2_at_633_nm": 0.02, "colour_CIELAB": {"L*": 81, "a*": -2, "b*": 4, "C*": 4}, "sunlight_absorbed_by_an_opaque_piece_percent": 42, "daylight_through_a_10_nm_film_percent": 20, "width_of_hyperbolic_range_eV": 0.0, "absorption_of_a_small_sphere_in_water_um2_per_um3": {"400 to 700 nm": 17, "700 to 1350 nm": 4.9}, "mean_interband_ε2_from_800_to_2500_nm": 32}, "structure": {"cell": {"a": 5.482, "b": 5.468, "c": 7.763}, "sites": [["Eu", "4e", 0, 0.25, 0.6267], ["Pd", "4c", 0.25, 0.25, 0.25], ["Pt", "4a", 0, 0, 0]], "relaxed_in": "r²SCAN", "starting_structure": "a guess, made by putting other elements into another crystal's structure, and relaxing or resizing it with learned potentials"}, "ground_state": {"method": "r²SCAN", "program": "dft", "energy_above_hull_meV_per_atom": 0, "magnetic_order": "ferromagnetic"}, "notes_on_the_results": {"notes": ["The free electrons' plasma energy is 3.32 eV (2.9 along a, 3.8 along b and 3.2 along c). The plasmon is given for light polarised along b, where the crystal conducts best. That polarisation's ε₁ first rises through zero at 1.24 eV, but with an ε₂ of 26 that is too damped to count as a plasmon. The lowest zero that is sharp, or has little loss, is the plasmon at 23.92 eV.", "For light polarised along b, the ε₂ of the transitions between bands is already over 1 at 0.3 eV, the lowest energy that is looked at, so no onset is given. A clear window, in which it stays under 1 just above the plasmon, is looked for only where the plasmon lies under 5 eV.", "At 633 nm, by axis, ε is 3.2 + 25i along a, −4.7 + 24i along b and −0.15 + 26i along c. Depending on the polarisation, it reflects 56% along a, 61% along b and 58% along c, a contrast of 5 points.", "The absorption of a small sphere of it in water has no strong, clear peak between 0.5 and 5 eV, but rises to 74 μm² per μm³ by 5 eV. The sphere's plasmon needs ε₁ near −3.5 and a small ε₂.", "From 1.60 eV to 2.13 eV, ε₁ is negative for one polarisation and positive for another, and that is the widest of several such stretches. But to count as hyperbolic it has to be larger in size than ε₂ in both, and no such range is 0.05 eV wide. Within that stretch it comes nearest at 1.90 eV, where ε is 4.5 + 25i along a, −4.3 + 25i along b and 0.59 + 26i along c.", "The remaining notes are on the crystal's structure and ground state.", "Spin–orbit coupling takes the ground state's density of states at the Fermi level from 0.85 to 1.20 per eV per atom. So large a change may come from a sharp peak, and is then unreliable."]}, "run_times": {"this_property": ["r²SCAN single point with independent-particle optics (6 atoms, 9×9×9 k-mesh, 140 bands, k·p interpolation between the k-points, spin-polarised): 9.4 min on 4 vCPUs (Intel Xeon)."]}}